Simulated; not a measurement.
{"formula": "KB3O5", "space_group": "C2/c", "property": "spin–orbit splittings at the band edges", "method": {"name": "r²SCAN with spin–orbit coupling", "program": "dft", "known_error": "In our tests on 11 semiconductors with no atom heavier than tellurium, r²SCAN's split-off energies were typically 5% under the measured ones (in Carrier and Wei, arXiv:cond-mat/0403409), while its gaps are usually too narrow, and its spin splittings have had only one test against measurement (Sakano et al., arXiv:1205.3005)."}, "notes": ["The bands, and so the gap, were made self-consistent with spin–orbit coupling, with no atom moved.", "The crystal has an inversion, which with time reversal keeps every level twofold, so no band's spins are split.", "The remaining notes are on the crystal's structure and ground state.", "The gap in r²SCAN is typically 20 to 30% too narrow, by our tests."], "values": {"r²SCAN_gap_without_the_coupling_eV": 6.55, "r²SCAN_gap_with_the_coupling_eV": 6.55, "valence_top_at": "Γ", "conduction_bottom_at": "Γ", "valence_spin_splitting_meV": 0, "valence_spin_splitting_coefficient_α_eV_Å": 0, "conduction_spin_splitting_meV": 0, "conduction_spin_splitting_coefficient_α_eV_Å": 0}, "structure": {"cell": {"a": 9.624, "b": 8.777, "c": 9.083, "beta": 104.3}, "sites": [["K", "8f", 0.0796, 0.1622, 0.4426], ["B", "8f", 0.0762, 0.4584, 0.9358], ["B", "8f", 0.1738, 0.2426, 0.8178], ["B", "8f", 0.2078, 0.4981, 0.2394], ["O", "8f", 0.0811, 0.4857, 0.1013], ["O", "8f", 0.0867, 0.2981, 0.9052], ["O", "8f", 0.166, 0.4473, 0.3737], ["O", "8f", 0.1761, 0.0886, 0.7955], ["O", "8f", 0.2478, 0.1594, 0.247]], "relaxed_in": "r²SCAN", "starting_structure": "a calculated one from the Materials Project"}, "ground_state": {"method": "r²SCAN", "program": "dft", "energy_above_hull_meV_per_atom": 5, "magnetic_order": "none"}, "notes_on_the_results": {"notes": ["Without the coupling, neither edge is a threefold level that lies clear of the other bands, so no split-off energy is given."]}, "run_times": {"this_property": ["r²SCAN+SOC single point with band energies (36 atoms, 30 k-points, with a search for the band edges over many further k-points): 46 s on 16 vCPUs (Intel Xeon)."]}}